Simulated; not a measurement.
{"formula": "YSc4Hf", "space_group": "Amm2", "property": "Bader charges", "method": {"name": "r²SCAN, with Bader's analysis of the density", "program": "our DFT code", "known_error": "In our tests on over 100 crystals, our DFT code's and VASP's mean charges of an element differed by 0.01 e in the median, and by about 0.3 e at most, in perchlorates, where our DFT code's match a calculation with all the electrons."}, "notes": ["Sites are numbered by element in the order of the structure's list, and are given only where an element's atoms differ by 0.05 e or more.", "A Bader charge is not an oxidation state: in a salt it's usually smaller, and in an alloy it also counts how the atoms share the space.", "Our own script averages the atoms' charges, and gives any maximum of the density on a bond between two like atoms of a non-metal or metalloid to those atoms.", "Electrons between the atoms, as in an electride, count as an atom's unless the density has a maximum there.", "The values leave out spin–orbit coupling."], "caution": "The crystal's structure or ground state is in some doubt; see the notes after the results.", "values": {"mean_charges_e": {"Y": -0.08, "Sc": 0.71, "Hf": -2.37}, "charges_of_unlike_sites_e": {"Sc1": 0.39, "Sc2": 1.01, "Sc3": 0.56, "Sc4": 0.86}, "mean_basin_volumes_Å3": {"Y": 30.1, "Sc": 18.9, "Hf": 44.1}, "electrons_outside_the_atoms_per_formula_unit": 0.37}, "structure": {"cell": {"a": 5.267, "b": 3.321, "c": 17.529}, "sites": [["Y", "2a", 0, 0, 0], ["Sc", "2a", 0, 0, 0.3271], ["Sc", "2a", 0, 0, 0.671], ["Sc", "2b", 0.5, 0, 0.5653], ["Sc", "2b", 0.5, 0, 0.8828], ["Hf", "2b", 0.5, 0, 0.2224]], "relaxed_in": "r²SCAN", "starting_structure": "a calculated one from the Alexandria database"}, "ground_state": {"method": "r²SCAN", "program": "our DFT code", "energy_above_hull_meV_per_atom": 64, "magnetic_order": "ferromagnetic", "kind_of_order_is_decided_in_this_method": false}, "notes_on_the_results": {"notes": ["The density has maxima away from the nuclei, whose 0.37 electrons per formula unit belong to no atom.", "The basins leave out 2% of the cell, where the density is under 0.001 electrons per bohr³ or belongs to no atom.", "The remaining notes are on the crystal's structure and ground state.", "The magnetic order is undecided, since the lowest states are too close to rank with confidence. DFT often gives a metal weak moments that the real one lacks, so this one's may not be real."]}, "run_times": {"this_property": ["Our DFT code, r²SCAN single point with Bader charges (6 atoms, 560 k-points, spin-polarised): 2.4 min on 4 vCPUs (AMD EPYC)."]}}